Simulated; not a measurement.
{"formula": "Y5Ga3", "space_group": "P6_3/mcm", "property": "magnetic ground state among collinear orders", "method": {"name": "r²SCAN", "program": "dft", "known_error": "On metals with no moment on V to Ni or in an f shell in our tests, it told rightly whether a magnet has a net moment or is an antiferromagnet in 4 of 7, gave moments to 7 of 18 that have no magnetic order, and made weak magnets' moments several times too large. Its competing phases and elements may have used one too. Put on one zero, their energies agreed within 0.13 meV per atom in nine of ten, but about one magnetic run in fifty ended in another state."}, "notes": ["The moments are spins alone, and a site's is that within a sphere whose radius is about 0.4 of its atom's shortest bond.", "A label such as Y2 counts that element's sites, in the structure's order.", "A real form can lie above another if it is made at high pressure or temperature. DFT can also misrank two forms, as r²SCAN puts rutile above anatase, and hcp Co above bcc."], "caution": "Some of these results are doubtful; see the notes after them.", "structure": {"cell": {"a": 8.62, "c": 6.596}, "sites": [["Y", "4d", "1/3", "2/3", 0], ["Y", "6g", 0.2543, 0, 0.25], ["Ga", "6g", 0.6068, 0, 0.25]], "relaxed_in": "r²SCAN", "starting_structure": "a calculated one from the Materials Project"}, "values": {"magnetic_order": "ferromagnetic", "kind_of_order_is_decided_in_this_method": true, "net_moment_μB_per_formula_unit": 0.9, "magnetisation_T": 0.049, "site_moments_μB": {"Y2": 0.08}, "spin_polarisation_at_fermi_level_percent": -1, "list_of_orders": [{"order": "parallel spins", "energy_meV_per_magnetic_atom": 0}, {"order": "parallel spins with another filling of the orbitals", "energy_meV_per_magnetic_atom": 6.1}, {"order": "no moments", "energy_meV_per_magnetic_atom": 15.7}]}, "ground_state": {"method": "r²SCAN", "program": "dft", "energy_above_hull_meV_per_atom": 30}, "notes_on_the_results": {"notes": ["By their coarse meshes of k-points, the list's energies can be several meV off.", "The polarisation is averaged over about 0.1 eV, and is negative since it favours the minority spin.", "Another structure of this formula, a measured one (COD 1528255) in space group P4/ncc, lies 19 meV per atom below the crystal.", "DFT often gives a metal weak moments that the real one lacks, so this one's may not be real.", "This is the lowest state found from eight collinear starts. The list's distances and energies, per magnetic atom, are from rougher runs with fewer k-points, on the structure relaxed from parallel spins. With the two compared states relaxed and with the full k-points, the best other state lies 15.6 meV per magnetic atom higher. Most of the moment lies outside the spheres of the atoms that count as magnetic, so these energies aren't couplings between those atoms' spins. The atoms that count as magnetic here are 3/5 of the Y."]}}